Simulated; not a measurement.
{"material": "amorphous In₇₉Ge₂₁ oxide", "family": "amorphous oxide semiconductors", "design": {"base": "In", "second": "Ge", "second_percent": 21, "third": null, "third_percent": 0, "fourth": null, "fourth_percent": 0}, "nominal_atomic_percent": {"Ge": 8.06, "In": 30.33, "O": 61.61}, "method": "One cell of this glass, which learned potentials quenched from the melt and DFT then relaxed. One cell's values scatter about the glass's. Springs kept the hot anions from pairing. So fast a quench leaves more disorder than a real glass has, and the composition may really crystallise or unmix. VASP then calculated the cells in r²SCAN+rVV10 at one k-point, without spin. A cell counts as relaxed if no force is over 0.15 eV/Å. A learned potential proposes how the ions follow a strain or a field, and directions in which it slides are pinned. That can leave one cell's modulus a fifth too high. The moduli are Voigt's averages, an upper bound. Neighbours are counted within 1.32 times the cation's usual distance to its three nearest anions, and their means are over the cations. The mean bond length averages each kind of bond's median. The formation energy is from the elements' crystals and molecules, whose runs had their own cutoff and k-meshes, with no correction. The electrons' responses are plain r²SCAN's. The spectrum is of independent electrons on a finer mesh, with the empty bands raised by HSE06's shift. Tauc's line is fitted where α is 30,000 to 200,000 per cm, and no gap is given where it ends well below the cells' lowest transitions. The index is at 633 nm, from ε∞ in a finite field, with that spectrum's dispersion.", "check_against_measurements": {"summary": "Against measurements on dense films and bulk glasses of oxides and oxynitrides, this method's mean error, and its root-mean-square error in a change, were: density 1% low and 5% (45 cases); Young's modulus 18% low and 21% (29 cases); index 1% high and 3% (34 cases); dielectric constant κ 3% low and 37% (76 cases); Tauc gap 13% low and 23% (31 cases, and 1 with no value). Over amorphous materials of all sorts, they were 1% high and 2% for 50 bond lengths, and 1% high and 13% for 53 coordination numbers. No formation energy or thermal conductivity was compared.", "properties": {"density": {"bar": "met", "least_change_taken_as_resolved": "12%"}, "Young's modulus": {"bar": "missed, with an error in a change of 21% (23% among films), against a bar of 11% and 64% for predicting no change", "least_change_taken_as_resolved": "26%"}, "refractive index": {"bar": "missed, with an error in a change of 4.1% among films, against a bar of 3.5% and 19% for predicting no change", "least_change_taken_as_resolved": "7%"}, "dielectric constant κ": {"bar": "missed, with an error in a change of 37% (45% among films), against a bar of 15% and 90% for predicting no change", "least_change_taken_as_resolved": "57%"}, "mean bond length": {"bar": "missed, with an error in a change of 2.7% among films, against a bar of 2% and 22% for predicting no change", "least_change_taken_as_resolved": "4%"}, "mean coordination number": {"bar": "missed, with an error in a change of 13% (15% among films), against a bar of 10% and 69% for predicting no change", "least_change_taken_as_resolved": "17%"}}}, "atoms_in_the_cell": {"Ge": 8, "In": 30, "O": 61}, "density_g_per_cm3": 6.285, "youngs_modulus_gpa": 102.29, "mean_coordination": 5.342, "mean_bond_length_angstrom": 2.091, "formation_energy_ev_per_atom": -1.764, "bulk_modulus_gpa": 99.91, "shear_modulus_gpa": 38.473, "failures": [], "structure_from_the_learned_potential": {"cubic_cell_side_angstrom": 11.005, "positions_angstrom": {"Ge": [[10.409, 9.0, 10.237], [10.507, 6.044, 6.848], [6.388, 5.088, 10.611], [10.434, 6.214, 0.877], [2.177, 4.662, 3.866], [4.093, 0.448, 7.934], [6.881, 5.157, 3.75], [1.836, 7.022, 9.142]], "In": [[8.895, 9.647, 3.839], [7.268, 7.652, 5.933], [4.453, 3.276, 6.037], [0.906, 2.757, 1.58], [8.686, 6.798, 9.017], [7.347, 4.486, 7.138], [5.082, 6.634, 8.49], [0.358, 0.232, 3.949], [4.701, 3.311, 1.719], [10.518, 1.304, 9.202], [0.456, 4.262, 9.54], [2.869, 6.361, 0.977], [1.395, 1.851, 6.521], [3.141, 1.285, 10.887], [9.133, 0.476, 0.96], [3.738, 0.817, 3.545], [5.056, 8.033, 3.231], [9.893, 3.751, 4.663], [7.686, 7.664, 1.535], [6.798, 1.975, 9.846], [0.058, 9.312, 6.966], [5.879, 10.526, 5.546], [4.278, 9.193, 10.636], [6.106, 10.736, 1.63], [8.93, 0.984, 6.312], [6.955, 2.154, 3.927], [7.163, 10.07, 8.794], [3.308, 8.26, 6.155], [8.678, 3.595, 1.272], [1.289, 7.799, 3.498]], "O": [[3.309, 1.956, 7.426], [0.886, 6.475, 1.819], [7.05, 4.031, 9.322], [0.659, 3.918, 3.325], [5.44, 1.542, 2.528], [8.072, 2.927, 5.86], [6.207, 6.304, 2.636], [10.371, 6.102, 10.085], [10.696, 5.501, 5.249], [10.633, 4.25, 0.702], [4.094, 10.203, 6.691], [4.843, 2.507, 10.746], [7.41, 6.519, 10.651], [3.193, 4.704, 2.293], [8.253, 4.032, 3.361], [2.833, 2.012, 1.964], [10.723, 1.194, 2.238], [7.982, 1.779, 2.095], [3.186, 7.279, 7.977], [1.438, 8.626, 5.562], [5.06, 10.13, 3.645], [2.673, 7.896, 10.545], [3.292, 10.839, 9.352], [2.305, 6.248, 4.525], [5.621, 3.921, 3.956], [10.043, 8.082, 0.663], [10.008, 10.339, 5.472], [0.617, 8.447, 9.007], [7.062, 0.083, 10.714], [9.72, 7.636, 6.898], [8.968, 5.998, 1.806], [5.122, 7.828, 5.369], [7.696, 0.331, 4.662], [2.648, 3.46, 5.078], [7.54, 8.164, 3.916], [5.796, 8.608, 1.253], [0.505, 0.212, 7.646], [2.147, 0.6, 4.821], [9.305, 5.113, 7.778], [7.484, 5.669, 5.302], [10.633, 1.921, 5.28], [0.191, 2.931, 8.0], [5.569, 8.665, 9.133], [4.033, 10.712, 0.976], [5.17, 1.518, 5.204], [4.78, 5.73, 10.399], [8.563, 0.789, 8.316], [5.803, 0.813, 8.221], [9.011, 2.192, 10.608], [8.145, 9.862, 1.887], [7.271, 9.568, 6.745], [8.914, 8.873, 9.286], [5.251, 4.712, 7.2], [3.159, 7.881, 2.434], [10.934, 9.327, 3.147], [2.006, 5.525, 10.15], [1.257, 2.276, 10.529], [0.933, 5.959, 7.87], [7.02, 6.632, 7.773], [10.616, 10.681, 10.63], [6.614, 4.131, 1.045]]}}, "structure_relaxed_by_dft": {"cubic_cell_side_angstrom": 10.973, "positions_angstrom": {"Ge": [[10.378, 8.987, 10.189], [10.467, 6.043, 6.79], [6.381, 5.069, 10.601], [10.441, 6.192, 0.854], [2.171, 4.674, 3.889], [4.025, 0.381, 7.91], [6.807, 5.158, 3.765], [1.816, 7.002, 9.096]], "In": [[8.83, 9.624, 3.844], [7.263, 7.638, 5.936], [4.413, 3.234, 6.071], [0.944, 2.767, 1.58], [8.677, 6.772, 8.982], [7.298, 4.471, 7.131], [5.054, 6.627, 8.495], [0.369, 0.203, 3.927], [4.719, 3.31, 1.736], [10.465, 1.327, 9.169], [0.498, 4.232, 9.499], [2.897, 6.322, 0.954], [1.371, 1.873, 6.461], [3.148, 1.306, 10.842], [9.157, 0.493, 0.992], [3.753, 0.783, 3.466], [5.046, 7.995, 3.213], [9.842, 3.753, 4.642], [7.687, 7.638, 1.533], [6.795, 1.968, 9.789], [0.058, 9.296, 6.931], [5.814, 10.493, 5.567], [4.211, 9.164, 10.652], [6.097, 10.671, 1.616], [8.894, 0.973, 6.304], [6.95, 2.15, 3.952], [7.111, 10.025, 8.799], [3.265, 8.109, 6.058], [8.697, 3.625, 1.31], [1.268, 7.792, 3.451]], "O": [[3.263, 1.91, 7.417], [0.918, 6.444, 1.812], [7.032, 4.028, 9.29], [0.659, 3.915, 3.327], [5.531, 1.535, 2.488], [8.02, 2.909, 5.853], [6.162, 6.262, 2.589], [10.39, 6.092, 10.021], [10.641, 5.535, 5.169], [10.649, 4.247, 0.687], [4.029, 10.097, 6.673], [4.848, 2.517, 10.7], [7.413, 6.495, 10.628], [3.203, 4.71, 2.331], [8.198, 4.087, 3.377], [2.886, 2.058, 1.955], [10.886, 1.078, 2.127], [8.235, 1.817, 2.287], [3.178, 7.27, 7.946], [1.417, 8.637, 5.502], [5.055, 10.081, 3.64], [2.604, 7.882, 10.523], [3.244, 10.775, 9.36], [2.317, 6.278, 4.542], [5.558, 3.904, 3.964], [10.032, 8.056, 0.648], [9.965, 10.312, 5.451], [0.601, 8.432, 8.942], [7.04, 0.101, 10.703], [9.656, 7.632, 6.854], [8.968, 5.961, 1.777], [5.123, 7.749, 5.341], [7.632, 0.3, 4.681], [2.589, 3.508, 5.159], [7.522, 8.093, 3.884], [5.781, 8.566, 1.234], [0.461, 0.24, 7.598], [2.157, 0.642, 4.762], [9.275, 5.091, 7.718], [7.412, 5.66, 5.32], [10.576, 1.914, 5.223], [0.181, 2.937, 7.947], [5.521, 8.64, 9.158], [3.997, 10.706, 1.021], [5.119, 1.508, 5.171], [4.767, 5.733, 10.435], [8.492, 0.828, 8.314], [5.742, 0.77, 8.19], [8.973, 2.212, 10.609], [8.131, 9.841, 1.878], [7.228, 9.536, 6.752], [8.87, 8.85, 9.257], [5.196, 4.692, 7.222], [3.15, 7.877, 2.405], [10.851, 9.279, 3.127], [2.049, 5.487, 10.08], [1.276, 2.289, 10.477], [0.939, 5.96, 7.792], [6.986, 6.617, 7.778], [10.573, 10.67, 10.563], [6.631, 4.074, 1.042]]}}, "run_times": ["melt and quench on the learned potential PET-MAD-S 1.6 (with VASP's single points, to correct its pressure), 6 runs (99 atoms): 2,870 to 4,915 s each on 16 vCPUs (AMD EPYC, Intel Xeon).", "r²SCAN+rVV10 relaxation in VASP, 6 runs (99 atoms): 1,325 to 3,212 s each on 16 vCPUs (AMD EPYC, Intel Xeon).", "r²SCAN response to a field in VASP, 4 runs (99 atoms): 1,548 to 3,056 s each on 16 vCPUs (AMD EPYC, Intel Xeon).", "r²SCAN+rVV10 force constants in VASP, 4 runs (99 atoms): 1,427 to 2,087 s each on 16 vCPUs (AMD EPYC).", "r²SCAN+rVV10 elastic constants in VASP, 6 runs (99 atoms): 2,466 to 3,899 s each on 16 vCPUs (AMD EPYC, Intel Xeon).", "HSE06 levels in VASP, 4 runs (99 atoms): 236 to 302 s each on 16 vCPUs (AMD EPYC, Intel Xeon).", "r²SCAN optical spectrum in VASP, 4 runs (99 atoms): 1,671 to 1,880 s each on 16 vCPUs (AMD EPYC, Intel Xeon)."]}